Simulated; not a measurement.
{"formula": "Ca2ScGaSe5", "space_group": "Cmc2_1", "property": "Bader charges", "method": {"name": "r²SCAN, with Bader's analysis of the density", "program": "our DFT code", "known_error": "In our tests on over 100 crystals, our DFT code's and VASP's mean charges of an element differed by 0.01 e in the median, and by about 0.3 e at most, in perchlorates, where our DFT code's match a calculation with all the electrons."}, "notes": ["Sites are numbered by element in the order of the structure's list, and are given only where an element's atoms differ by 0.05 e or more.", "A Bader charge is not an oxidation state: in a salt it's usually smaller, and in an alloy it also counts how the atoms share the space.", "Our own script averages the atoms' charges, and gives any maximum of the density on a bond between two like atoms of a non-metal or metalloid to those atoms.", "The remaining notes are on the crystal's structure and ground state.", "The gap in r²SCAN is typically 20 to 30% too narrow, by our tests."], "structure": {"cell": {"a": 3.924, "b": 17.769, "c": 12.481}, "sites": [["Ca", "4a", 0, 0.1169, 0], ["Ca", "4a", 0, 0.1285, 0.3555], ["Sc", "4a", 0, 0.209, 0.6496], ["Ga", "4a", 0, 0.441, 0.2432], ["Se", "4a", 0, 0.0479, 0.6297], ["Se", "4a", 0, 0.2899, 0.0036], ["Se", "4a", 0, 0.3104, 0.3045], ["Se", "4a", 0, 0.3559, 0.673], ["Se", "4a", 0, 0.4973, 0.9082]], "relaxed_in": "r²SCAN", "starting_structure": "a calculated one from the Alexandria database"}, "values": {"mean_charges_e": {"Ca": 1.54, "Sc": 1.81, "Ga": 1.05, "Se": -1.19}, "charges_of_unlike_sites_e": {"Se1": -0.91, "Se2": -1.32, "Se3": -1.19, "Se4": -1.38, "Se5": -1.13}, "mean_basin_volumes_Å3": {"Ca": 14.4, "Sc": 10.8, "Ga": 13.6, "Se": 32.8}}, "ground_state": {"method": "r²SCAN", "program": "our DFT code", "energy_above_hull_meV_per_atom": 36, "magnetic_order": "none"}, "run_times": {"this_property": ["Our DFT code, r²SCAN single point with Bader charges (18 atoms, 120 k-points): 79 s on 4 vCPUs (AMD EPYC)."]}}